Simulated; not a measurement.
{"formula": "Ti3CoRh2", "space_group": "P4/mmm", "property": "relaxed structure and formation energy", "method": {"name": "r²SCAN", "program": "dft", "known_error": "On magnetic metals in our tests, it missed measured formation enthalpies by 0.08 eV per atom and volumes by 2% on average. Its competing phases and elements may have used any of our builds. Put on one zero, their energies agreed within 0.13 meV per atom in nine of ten, but about one magnetic run in fifty ended in another state."}, "notes": ["A learned potential took the relaxation's first steps, and DFT finished it. No distortion of lower symmetry was looked for, except any that an order of spins or orbitals brings, so the crystal may be unstable against one.", "The hull is built from a list of measured and predicted phases of these elements, in the same method. Most of those were relaxed by a learned potential and then loosely by DFT, which in a few left the potential's cell as it was.", "In our tests the cohesive energies of 22 transition metals missed by 0.4 eV per atom on average, and a compound carries its elements' errors in proportion.", "The states at the Fermi level are averaged over about 0.1 eV.", "A label such as Ti1 counts that element's sites, in the structure's order.", "The formation energy is relative to ω-Ti (lower in r²SCAN than its usual form), ferromagnetic fcc Co (lower in r²SCAN than its usual form) and fcc Rh.", "Our list of phases has no other structure of this formula, so none was compared.", "r²SCAN puts the magnetic metals Cr, Fe and Co too low in energy beside many of their compounds, so one that has been made can seem unstable, most of all where that element is among its competing phases. In our tests, the formation energies of CoSb, Co₂P, Zr₂Co, HfCo₂, FeGe, FeSi and Cr₃Si lay about 0.1 to 0.2 eV per atom above measured ones, but those of Pt's alloys with Cr or Fe (CrPt₃, FePt, FePt₃ and Fe₃Pt) lay about as far below.", "r²SCAN can give a metal moments that are too large, or that the real one lacks, and can choose the wrong order."], "values": {"formation_energy_eV_per_atom": -0.669, "energy_above_hull_meV_per_atom": 10, "cohesive_energy_eV_per_atom": 5.61, "band_gap_eV": 0.0, "states_at_fermi_level_per_eV_per_atom": 0.9, "unenhanced_sommerfeld_coefficient_mJ_per_K2_per_mol_of_atoms": 2.12, "density_g_per_cm3": 7.9, "volume_Å3_per_atom": 14.3, "magnetic_order": "antiferromagnetic", "kind_of_order_is_decided_in_this_method": true, "net_moment_μB_per_formula_unit": 0.0, "dimensions_of_bonding": 3, "is_polar": false, "nearest_neighbours_Å": {"Ti–Co": 2.6, "Ti–Rh": 2.66}, "neighbours": {"Ti1": "8 Rh at 2.66 Å and 6 Ti (4 at 3.04 and 2 at 3.18 Å)", "Ti2": "4 Co at 2.60 Å, 4 Rh at 2.69 Å and 6 Ti (1 at 2.93, 4 at 3.04 and 1 at 3.18 Å)", "Co": "8 Ti at 2.60 Å, 4 Co at 3.04 Å and 2 Rh at 3.08 Å", "Rh": "8 Ti (4 at 2.66 and 4 at 2.69 Å), 5 Rh (4 at 3.04 and 1 at 3.13 Å) and 1 Co at 3.08 Å"}, "lowest_mixture_of_other_formulas": [{"formula": "TiRh", "space_group": "Cmcm", "share_of_atoms": 0.667, "formation_energy_eV_per_atom": -0.814, "structure_is_by_analogy": true}, {"formula": "TiCo", "space_group": "Pm-3m", "share_of_atoms": 0.333, "formation_energy_eV_per_atom": -0.408, "structure_is_from": "the Materials Project"}], "energy_above_that_mixture_meV_per_atom": 10}, "structure": {"cell": {"a": 3.04, "c": 9.287}, "sites": [["Ti", "1a", 0, 0, 0], ["Ti", "2g", 0, 0, 0.3424], ["Co", "1d", 0.5, 0.5, 0.5], ["Rh", "2h", 0.5, 0.5, 0.1686]], "relaxed_in": "r²SCAN", "before_relaxation": {"source": "a calculated one from the Alexandria database", "space_group": "P4/mmm", "cell": {"a": 2.973, "c": 9.764}, "sites": [["Ti", "1a", 0, 0, 0], ["Ti", "2g", 0, 0, 0.3467], ["Co", "1d", 0.5, 0.5, 0.5], ["Rh", "2h", 0.5, 0.5, 0.1761]]}}, "run_times": {"relaxation_and_ground_state": ["The learned potential PET-OMat, first guess at the structure, which DFT may not use (6 atoms): 8 s on 4 vCPUs (AMD EPYC).", "r²SCAN single point (6 atoms, 128 k-points, spin-polarised): 88 s on 4 vCPUs (AMD EPYC).", "r²SCAN single point, 2 runs (spin-polarised, light settings): 33 s (12 atoms, 256 k-points) and 37 s (24 atoms, 128 k-points) on 16 vCPUs (AMD EPYC).", "r²SCAN relaxation, 3 runs (spin-polarised): from 21 s (6 atoms, 486 k-points, 10 steps) to 74 s (24 atoms, 256 k-points, 4 steps) on 16 vCPUs (AMD EPYC), summing to 2.8 min.", "r²SCAN single point, 12 runs: from 7 s (6 atoms, 484 k-points, light settings) to 38 s (12 atoms, 324 k-points, spin-polarised, light settings) on 4 vCPUs (AMD EPYC), summing to 3.4 min.", "r²SCAN single point, 6 runs (spin-polarised): from 13 s (12 atoms, 256 k-points, light settings) to 38 s (24 atoms, 256 k-points) on 16 vCPUs (AMD EPYC), summing to 2.0 min.", "r²SCAN single point with band energies (12 atoms, 512 k-points, bands at 162 k-points, spin-polarised): 35 s on 16 vCPUs (AMD EPYC).", "Together these used 2.1 vCPU-hours."]}}